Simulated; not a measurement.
{"formula": "Sm2O2S", "space_group": "P-3m1", "property": "relaxed structure and formation energy", "method": {"name": "r²SCAN", "program": "our DFT code", "known_error": "On compounds of trivalent lanthanides with 4f in the core in our tests, it missed measured volumes by 1.5% and five formation enthalpies by 0.1 eV per atom on average. Its competing phases and elements may have used any of our builds. Put on one zero, their energies agreed within 0.13 meV per atom in nine of ten, but about one magnetic run in fifty ended in another state."}, "notes": ["A learned potential took the relaxation's first steps, and DFT finished it. No distortion of lower symmetry was looked for, except any that an order of spins or orbitals brings, so the crystal may be unstable against one.", "The hull is built from a list of measured and predicted phases of these elements, in the same method. Most of those were relaxed by a learned potential and then loosely by DFT, which in a few left the potential's cell as it was.", "Sm is calculated as trivalent, with its 4f electrons held in the core, so their moment and levels are left out. Its PAW file is pslibrary's, regenerated with an added f projector that was set by agreement with VASP.", "The gap in r²SCAN is usually too narrow, unless a real 4f level lies inside it."], "values": {"formation_energy_eV_per_atom": -3.445, "energy_above_hull_meV_per_atom": 0, "band_gap_eV": 3.25, "gap_is_direct": false, "least_direct_gap_eV": 3.81, "density_g_per_cm3": 6.83, "volume_Å3_per_atom": 17.75, "magnetic_order_without_4f_moments": "none", "dimensions_of_bonding": 3, "is_polar": false, "nearest_neighbours_Å": {"Sm–O": 2.33, "Sm–S": 2.94}, "neighbours": {"Sm": "4 O (3 at 2.33 and 1 at 2.34 Å) and 3 S at 2.94 Å", "O": "4 Sm (3 at 2.33 and 1 at 2.34 Å)", "S": "6 Sm at 2.94 Å"}, "shortest_distances_of_other_pairs_Å": {"Sm–Sm": 3.7}, "lowest_mixture_of_other_formulas": [{"formula": "Sm2O3", "space_group": "Ia-3", "share_of_atoms": 0.5, "formation_energy_eV_per_atom": -3.724, "structure_is_from": "the Materials Project"}, {"formula": "Sm2OS2", "space_group": "P2_1/c", "share_of_atoms": 0.5, "formation_energy_eV_per_atom": -2.917, "structure_is_from": "the Materials Project"}], "energy_above_that_mixture_meV_per_atom": -125}, "measured": ["Measured at an unlisted temperature: a = 3.887 Å and c = 6.709 Å (Llanos et al., Journal of Alloys and Compounds 316, 90, 2001; COD 1525825). The relaxed volume is 1.1% larger. In the measured cell, the relaxed fractional coordinates put every atom within 0.02 Å of its measured place.", "Measured: density 6.9 g/cm³ (hexagonal).", "Measured: formation enthalpy -1747 kJ/mol (powder, average of compiled experimental values).", "Measured: formation enthalpy -1747 kJ/mol, or -3.621 eV/atom (powder, average of compiled experimental values).", "Measured: volume 17.56 Å³/atom (diffraction).", "Measured: volume 17.64 Å³/atom (diffraction)."], "structure": {"cell": {"a": 3.9, "c": 6.737}, "sites": [["Sm", "2d", "1/3", "2/3", 0.2816], ["O", "2d", "1/3", "2/3", 0.6289], ["S", "1a", 0, 0, 0]], "relaxed_in": "r²SCAN", "before_relaxation": {"source": "a measured one from the Crystallography Open Database", "space_group": "P-3m1", "cell": {"a": 3.887, "c": 6.709}, "sites": [["Sm", "2d", "1/3", "2/3", 0.2803], ["O", "2d", "1/3", "2/3", 0.627], ["S", "1a", 0, 0, 0]]}}, "notes_on_the_results": {"notes": ["Through its 4 O and 3 S, Sm shares edges with 12 Sm, and corners with 3 Sm.", "The formation energy is relative to rhombohedral Sm (with weak antiferromagnetic 5d moments in r²SCAN; another order or stacking of that metal may lie slightly lower), O₂ molecules and orthorhombic S₈.", "Learned potentials relaxed some other structures of this formula and put them higher, and DFT didn't calculate them. The nearest is in space group I4/mmm, and is estimated to lie about 115 meV per atom higher.", "The relaxed crystal is itself among the listed phases, one from the Materials Project, and the Materials Project or the COD lists a sample in its space group.", "Formation energies here have false steps from one lanthanide to the next. In our tests against measurement, and relative to La₂O₃, the sesquioxides in plain r²SCAN are bound too weakly by 0.4 eV for each Pr, 0.25 for Nd and 0.1 for Sm, and too strongly for Tb to Tm. The steps are smaller in alloys. The energy above the hull mostly cancels these steps. These calculations overstate the lanthanides' contraction. In our r²SCAN tests against measured cells, insulators' volumes were typically 2% too large with Pr or Nd and 1 to 2% too small with Dy to Tm, against 0.5% too large with Y, La or Lu. Sm's empty 4f level may really lie below the conduction band, and narrow the gap.", "No moments survive from a start with parallel spins.", "The band gap is indirect, from A to K. The least direct gap lies at Γ."]}, "run_times": {"relaxation_and_ground_state": ["Our DFT code, r²SCAN single point, 2 runs (5 atoms): 5 s (144 k-points, spin-polarised) and 6 s (450 k-points) on 4 vCPUs (AMD EPYC).", "Our DFT code, r²SCAN relaxation (5 atoms, 144 k-points, 5 steps): 4 s on 4 vCPUs (AMD EPYC).", "Our DFT code, r²SCAN single point with band energies, 2 runs (5 atoms, 144 k-points): 5 s (bands at 77 k-points) and 5 s (bands at 11 k-points) on 4 vCPUs (Intel Xeon).", "Together these used 1.7 vCPU-minutes."]}}